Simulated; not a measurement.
{"formula": "BaGa12Ge4", "space_group": "Im-3", "property": "orbital make-up of the electronic states", "method": {"name": "r²SCAN, with Löwdin's projections of the states", "program": "our DFT code", "known_error": "In our tests on 61 crystals, our DFT code and VASP agreed within 0.05 eV on a centre and 1 point on a share nine times in ten, but another choice of orbitals often changes a share by 10 to 60% of itself, and typically moves a centre by 0.1 eV, or by 0.3 for an early metal's d and 0.7 for a metal's p."}, "notes": ["Our DFT code projects the states on free atoms' orbitals, made orthogonal by Löwdin's method, and our own script averages over energy, so counts and shares are approximate.", "A shell's centre is the mean energy of the middle 80% of its filled states, over all its element's atoms, and its marks are the means around their 10% and 90% points. Its count includes its share of the bonds, so a formally empty shell has one too.", "Energies are from the Fermi level, and states are counted down to −17 eV. A shell may have gaps between its marks, so its centre is a mean and needn't be a level. Weight in a distant band can pull a mark far out, and the centre too.", "Densities of states are of both spins, and are converged to about 5%, except beside narrow peaks and in dips. Those at the Fermi level are averaged over about 0.1 eV, so beside a steep edge they take in its tail.", "The rest of the states lies in shells that aren't named, such as most elements' outer s, or in no orbital, as between the atoms. Most metals' empty p shells aren't projected on, so their neighbours' counts and shares take in part of that weight.", "The empty d shell of Ba is projected on for the shares, and not for the counts.", "The d shell of Ba is wide enough to take in part of the neighbours' states, so its weight at the Fermi level can be too high.", "These states are calculated without spin–orbit coupling, which would split Ba 5p."], "values": {"filled_shells": {"Ba 5p": {"electrons_per_atom": 5.9, "centre_eV": -13.61, "lower_mark_eV": -13.7, "upper_mark_eV": -12.5}, "Ga 4s": {"electrons_per_atom": 1.2, "centre_eV": -5.85, "lower_mark_eV": -9.8, "upper_mark_eV": -1.8}, "Ga 4p": {"electrons_per_atom": 1.9, "centre_eV": -3.52, "lower_mark_eV": -9.5, "upper_mark_eV": -0.5}, "Ge 4s": {"electrons_per_atom": 1.3, "centre_eV": -8.59, "lower_mark_eV": -10.8, "upper_mark_eV": -3.2}, "Ge 4p": {"electrons_per_atom": 2.9, "centre_eV": -3.38, "lower_mark_eV": -7.2, "upper_mark_eV": -0.8}}, "states_at_the_fermi_level_per_eV_per_atom": 0.34, "mean_states_per_eV_per_atom_in_ranges_from_the_fermi_level": {"−1.5 to 0 eV": 0.43, "−0.3 to 0 eV": 0.36, "0 to 0.3 eV": 0.29, "0 to 1.5 eV": 0.35}, "shares_at_the_fermi_level_percent": {"Ga 4p": 60, "Ge 4p": 20, "Ga 4s": 10, "Ba 5d": 5, "Ge 4s": 3, "the rest": 2}, "states_at_the_fermi_level_per_eV_per_atom_of_its_element": {"Ba 5d": 0.26, "Ga 4s": 0.05, "Ga 4p": 0.29, "Ge 4s": 0.042, "Ge 4p": 0.29}}, "structure": {"cell": {"a": 8.945}, "sites": [["Ba", "2a", 0, 0, 0], ["Ga", "24g", 0, 0.1463, 0.3598], ["Ge", "8c", 0.25, 0.25, 0.25]], "relaxed_in": "r²SCAN", "starting_structure": "a calculated one from the Alexandria database"}, "ground_state": {"method": "r²SCAN", "program": "our DFT code", "energy_above_hull_meV_per_atom": 114, "magnetic_order": "none"}, "notes_on_the_results": {"notes": ["Within 1.5 eV of the Fermi level the density of states, per eV and atom and averaged over about 0.1 eV, is highest (0.49) at −1.00 eV. Within 1.5 eV of the Fermi level it is lowest (0.26) at +0.40 eV."]}, "run_times": {"this_property": ["Our DFT code, r²SCAN single point with density of states, 2 runs (17 atoms, 6×6×6 k-mesh, 11×11×11 k-mesh for the density of states): 14 to 52 s each on 16 vCPUs.", "Of these, the runs added for the analysis of the shells (methods run: r²SCAN) used 3.7 vCPU-minutes.", "Of these, the runs added for the analysis of the Fermi level (methods run: r²SCAN) used 14 vCPU-minutes.", "A calculation may also rest on runs that weren't added for it."]}}